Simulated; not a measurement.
{"series": "Fluorite oxides with 1 Sr on cation sites and 1 anion vacancy, in a cell of 32 formula units, as a (001) film at -1% strain", "what_changes": "the host", "about": "These values are gathered from the members' own records, and the series may have further members that aren't given here. A pair of members is compared in the methods that have both. The methods disagree on it if two put it in opposite orders, each by more than any stated margin, and it's otherwise too close to tell if one is within that margin. Signs are counted likewise. A percentage is null where the mean size is within the margin. Agreement between methods doesn't show that they're right.", "quantities": [{"quantity": "the monoclinic (P2₁/c) phase's energy over that of the polar phase in the film's named orientation, in meV per formula unit", "methods_and_checks": ["DFT, from structures that the learned potential PET-MAD proposed. Each semilocal functional has its own relaxations, and any other method is a single point on those of r²SCAN+rVV10. A film is a bulk cell, strained from its own composition's stress-free polar phase. This phase takes its lowest orientation on that plane in r²SCAN+rVV10, while the polar one that it's set against isn't turned. The other methods mostly keep that orientation, which needn't be their lowest. The nearest checks against measurements follow, for r²SCAN+rVV10. The tetragonal phase's energy over the monoclinic's at 0 K, against the heats of that change in hot HfO2 and ZrO2: 28% too high on 2 values (mark 30%); the change is 98% off. This missed our marks. Whether the dopants with which one lab found a high remanent polarisation (Y, La, Sr, Ba, Nd, Sm and Er) favour polar over monoclinic HfO2, at 6.25%, more than those with a low one (Al, Ga, In, Mg, Co and Ni): 42 of 42 pairs go the right way. This met our marks. The order within either group wasn't tested. Which way HfO2's phases move with more Y, Sr, Ba, Mg or Ce, against experiment: 5 of 6 go the right way. This met our marks. The wrong one is Mg's."], "members": [{"member": "Hf0.5Zr0.5O2", "r²SCAN+rVV10": -17.1, "r²SCAN": -31.4, "PBEsol": -32.3, "LDA": -20.1, "HSE06": -38.9}, {"member": "HfO2", "r²SCAN+rVV10": -22.6, "r²SCAN": -37.5, "PBEsol": -37.4, "LDA": -26.4, "HSE06": -42.2}, {"member": "ZrO2", "r²SCAN+rVV10": -14.7, "r²SCAN": -28.6, "PBEsol": -30.3, "LDA": -17.1, "HSE06": -37.4}], "agreement": {"margin": 2.0, "all methods": {"on_each_member's_sign": {"agree": 3, "disagree": 0}, "on_each_pair's_order": {"agree": 2, "disagree": 0, "too_close_to_tell": 1}}, "r²SCAN against r²SCAN+rVV10": {"on_each_member's_sign": {"agree": 3, "disagree": 0}, "on_each_pair's_order": {"agree": 3, "disagree": 0}, "mean_difference": -14.4, "mean_absolute_difference_as_percent_of_the_mean_size": 79.2, "mean_absolute_difference_in_changes_between_members_as_percent_of_their_mean_size": 12.7}, "PBEsol against r²SCAN+rVV10": {"on_each_member's_sign": {"agree": 3, "disagree": 0}, "on_each_pair's_order": {"agree": 2, "disagree": 0, "too_close_to_tell": 1}, "mean_difference": -15.2, "mean_absolute_difference_as_percent_of_the_mean_size": 83.8, "mean_absolute_difference_in_changes_between_members_as_percent_of_their_mean_size": 10.1}, "LDA against r²SCAN+rVV10": {"on_each_member's_sign": {"agree": 3, "disagree": 0}, "on_each_pair's_order": {"agree": 3, "disagree": 0}, "mean_difference": -3.07, "mean_absolute_difference_as_percent_of_the_mean_size": 16.9, "mean_absolute_difference_in_changes_between_members_as_percent_of_their_mean_size": 17.7}, "HSE06 against r²SCAN+rVV10": {"on_each_member's_sign": {"agree": 3, "disagree": 0}, "on_each_pair's_order": {"agree": 2, "disagree": 0, "too_close_to_tell": 1}, "mean_difference": -21.4, "mean_absolute_difference_as_percent_of_the_mean_size": 117.8, "mean_absolute_difference_in_changes_between_members_as_percent_of_their_mean_size": 39.2}}}, {"quantity": "the tetragonal (P4₂/nmc) phase's energy over that of the polar phase in the film's named orientation, in meV per formula unit", "methods_and_checks": ["DFT, from structures that the learned potential PET-MAD proposed. Each semilocal functional has its own relaxations, and any other method is a single point on those of r²SCAN+rVV10. A film is a bulk cell, strained from its own composition's stress-free polar phase. This phase takes its lowest orientation on that plane in r²SCAN+rVV10, while the polar one that it's set against isn't turned. The other methods mostly keep that orientation, which needn't be their lowest. The nearest checks against measurements follow, for r²SCAN+rVV10. The tetragonal phase's energy over the monoclinic's at 0 K, against the heats of that change in hot HfO2 and ZrO2: 28% too high on 2 values (mark 30%); the change is 98% off. This missed our marks. Whether the dopants with which one lab found a high remanent polarisation (Y, La, Sr, Ba, Nd, Sm and Er) favour polar over monoclinic HfO2, at 6.25%, more than those with a low one (Al, Ga, In, Mg, Co and Ni): 42 of 42 pairs go the right way. This met our marks. The order within either group wasn't tested. Which way HfO2's phases move with more Y, Sr, Ba, Mg or Ce, against experiment: 5 of 6 go the right way. This met our marks. The wrong one is Mg's."], "members": [{"member": "Hf0.5Zr0.5O2", "note": "Its own record lists a doubt. Of the Hf and Zr that could have eight bonds in the tetragonal cell, fewer keep them in r²SCAN (55%) than in r²SCAN+rVV10 (96%). So that cell has distorted there, and part of the difference between the functionals is one of structure.", "r²SCAN+rVV10": 41.8, "PBEsol": 38.8, "LDA": 27.4, "HSE06": 40.9}, {"member": "HfO2", "note": "No value, as the tetragonal phase distorted past our own limits for counting it as that phase."}, {"member": "ZrO2", "r²SCAN+rVV10": 20.5, "r²SCAN": 24.1, "PBEsol": 19.1, "LDA": 4.0, "HSE06": 24.1}]}, {"quantity": "the best-oriented polar phase's energy over that of the polar phase in the film's named orientation, in meV per formula unit", "methods_and_checks": ["DFT, from structures that the learned potential PET-MAD proposed. Each semilocal functional has its own relaxations, and any other method is a single point on those of r²SCAN+rVV10. A film is a bulk cell, strained from its own composition's stress-free polar phase. This phase takes its lowest orientation on that plane in r²SCAN+rVV10, while the polar one that it's set against isn't turned. The other methods mostly keep that orientation, which needn't be their lowest. The nearest checks against measurements follow, for r²SCAN+rVV10. The tetragonal phase's energy over the monoclinic's at 0 K, against the heats of that change in hot HfO2 and ZrO2: 28% too high on 2 values (mark 30%); the change is 98% off. This missed our marks. Whether the dopants with which one lab found a high remanent polarisation (Y, La, Sr, Ba, Nd, Sm and Er) favour polar over monoclinic HfO2, at 6.25%, more than those with a low one (Al, Ga, In, Mg, Co and Ni): 42 of 42 pairs go the right way. This met our marks. The order within either group wasn't tested. Which way HfO2's phases move with more Y, Sr, Ba, Mg or Ce, against experiment: 5 of 6 go the right way. This met our marks. The wrong one is Mg's."], "members": [{"member": "Hf0.5Zr0.5O2", "r²SCAN+rVV10": 0.0, "r²SCAN": 0.0, "PBEsol": 0.0, "LDA": 0.0, "HSE06": 0.0}, {"member": "HfO2", "r²SCAN+rVV10": 0.0, "r²SCAN": 0.0, "PBEsol": 0.0, "LDA": 0.0, "HSE06": 0.0}, {"member": "ZrO2", "r²SCAN+rVV10": 0.0, "r²SCAN": 0.0, "PBEsol": 0.0, "LDA": 0.0, "HSE06": 0.0}], "agreement": {"margin": 2.0, "all methods": {"on_each_member's_sign": {"agree": 0, "disagree": 0, "too_close_to_tell": 3}, "on_each_pair's_order": {"agree": 0, "disagree": 0, "too_close_to_tell": 3}}, "r²SCAN against r²SCAN+rVV10": {"on_each_member's_sign": {"agree": 0, "disagree": 0, "too_close_to_tell": 3}, "on_each_pair's_order": {"agree": 0, "disagree": 0, "too_close_to_tell": 3}, "mean_difference": 0.0, "mean_absolute_difference_as_percent_of_the_mean_size": null, "mean_absolute_difference_in_changes_between_members_as_percent_of_their_mean_size": null}, "PBEsol against r²SCAN+rVV10": {"on_each_member's_sign": {"agree": 0, "disagree": 0, "too_close_to_tell": 3}, "on_each_pair's_order": {"agree": 0, "disagree": 0, "too_close_to_tell": 3}, "mean_difference": 0.0, "mean_absolute_difference_as_percent_of_the_mean_size": null, "mean_absolute_difference_in_changes_between_members_as_percent_of_their_mean_size": null}, "LDA against r²SCAN+rVV10": {"on_each_member's_sign": {"agree": 0, "disagree": 0, "too_close_to_tell": 3}, "on_each_pair's_order": {"agree": 0, "disagree": 0, "too_close_to_tell": 3}, "mean_difference": 0.0, "mean_absolute_difference_as_percent_of_the_mean_size": null, "mean_absolute_difference_in_changes_between_members_as_percent_of_their_mean_size": null}, "HSE06 against r²SCAN+rVV10": {"on_each_member's_sign": {"agree": 0, "disagree": 0, "too_close_to_tell": 3}, "on_each_pair's_order": {"agree": 0, "disagree": 0, "too_close_to_tell": 3}, "mean_difference": 0.0, "mean_absolute_difference_as_percent_of_the_mean_size": null, "mean_absolute_difference_in_changes_between_members_as_percent_of_their_mean_size": null}}}, {"quantity": "the polar phase's gap, in eV", "methods_and_checks": ["DFT, from structures that the learned potential PET-MAD proposed. Each semilocal functional has its own relaxations, and any other method is a single point on those of r²SCAN+rVV10. A film is a bulk cell, strained from its own composition's stress-free polar phase. The gap counts a defect's level. The nearest checks against measurements follow. The HSE06 gap, against a film of Hf0.5Zr0.5O2: 6% too high on 1 value (mark 10%). This met our marks."], "members": [{"member": "Hf0.5Zr0.5O2", "r²SCAN+rVV10": 4.11, "r²SCAN": 4.14, "PBEsol": 3.63, "LDA": 3.61, "HSE06": 5.22}, {"member": "HfO2", "r²SCAN+rVV10": 4.21, "r²SCAN": 4.26, "PBEsol": 3.72, "LDA": 3.68, "HSE06": 5.34}, {"member": "ZrO2", "r²SCAN+rVV10": 4.01, "r²SCAN": 4.04, "PBEsol": 3.55, "LDA": 3.53, "HSE06": 5.12}], "agreement": {"margin": 0.03, "all methods": {"on_each_member's_sign": {"agree": 3, "disagree": 0}, "on_each_pair's_order": {"agree": 3, "disagree": 0}}, "r²SCAN against r²SCAN+rVV10": {"on_each_member's_sign": {"agree": 3, "disagree": 0}, "on_each_pair's_order": {"agree": 3, "disagree": 0}, "mean_difference": 0.0367, "mean_absolute_difference_as_percent_of_the_mean_size": 0.9, "mean_absolute_difference_in_changes_between_members_as_percent_of_their_mean_size": 10.0}, "PBEsol against r²SCAN+rVV10": {"on_each_member's_sign": {"agree": 3, "disagree": 0}, "on_each_pair's_order": {"agree": 3, "disagree": 0}, "mean_difference": -0.477, "mean_absolute_difference_as_percent_of_the_mean_size": 11.6, "mean_absolute_difference_in_changes_between_members_as_percent_of_their_mean_size": 15.0}, "LDA against r²SCAN+rVV10": {"on_each_member's_sign": {"agree": 3, "disagree": 0}, "on_each_pair's_order": {"agree": 3, "disagree": 0}, "mean_difference": -0.503, "mean_absolute_difference_as_percent_of_the_mean_size": 12.2, "mean_absolute_difference_in_changes_between_members_as_percent_of_their_mean_size": 25.0}, "HSE06 against r²SCAN+rVV10": {"on_each_member's_sign": {"agree": 3, "disagree": 0}, "on_each_pair's_order": {"agree": 3, "disagree": 0}, "mean_difference": 1.12, "mean_absolute_difference_as_percent_of_the_mean_size": 27.2, "mean_absolute_difference_in_changes_between_members_as_percent_of_their_mean_size": 10.0}}}, {"quantity": "the barrier to uniform reversal by the tetragonal structure, in meV per formula unit", "methods_and_checks": ["DFT, from structures that the learned potential PET-MAD proposed. Each semilocal functional has its own relaxations, and any other method is a single point on those of r²SCAN+rVV10. A film is a bulk cell, strained from its own composition's stress-free polar phase. A barrier is its top over the starting state, so it leaves out the larger climb from any lower structure on the way. Barriers have no measured values. The nearest checks against measurements follow, for r²SCAN+rVV10. The steepest slope of a uniform reversal's energy against its polarisation, on the route where it's least, against the coercive fields along c of (111) HfO2 films with Ce, Y or Zr: 7.7 times as large on 5 values (mark 50%). This missed our marks. Films switch by nuclei and moving walls."], "members": [{"member": "Hf0.5Zr0.5O2", "r²SCAN+rVV10": 57.4, "r²SCAN": 63.3, "PBEsol": 53.1, "LDA": 48.7, "HSE06": 52.6}, {"member": "HfO2", "r²SCAN+rVV10": 75.4, "r²SCAN": 73.8, "PBEsol": 69.2, "LDA": 69.0, "HSE06": 68.5}, {"member": "ZrO2", "r²SCAN+rVV10": 41.0, "r²SCAN": 39.6, "PBEsol": 38.0, "LDA": 31.1, "HSE06": 37.0}], "agreement": {"margin": 2.0, "all methods": {"on_each_member's_sign": {"agree": 3, "disagree": 0}, "on_each_pair's_order": {"agree": 3, "disagree": 0}}, "r²SCAN against r²SCAN+rVV10": {"on_each_member's_sign": {"agree": 3, "disagree": 0}, "on_each_pair's_order": {"agree": 3, "disagree": 0}, "mean_difference": 0.967, "mean_absolute_difference_as_percent_of_the_mean_size": 5.1, "mean_absolute_difference_in_changes_between_members_as_percent_of_their_mean_size": 21.8}, "PBEsol against r²SCAN+rVV10": {"on_each_member's_sign": {"agree": 3, "disagree": 0}, "on_each_pair's_order": {"agree": 3, "disagree": 0}, "mean_difference": -4.5, "mean_absolute_difference_as_percent_of_the_mean_size": 7.8, "mean_absolute_difference_in_changes_between_members_as_percent_of_their_mean_size": 9.3}, "LDA against r²SCAN+rVV10": {"on_each_member's_sign": {"agree": 3, "disagree": 0}, "on_each_pair's_order": {"agree": 3, "disagree": 0}, "mean_difference": -8.33, "mean_absolute_difference_as_percent_of_the_mean_size": 14.4, "mean_absolute_difference_in_changes_between_members_as_percent_of_their_mean_size": 10.2}, "HSE06 against r²SCAN+rVV10": {"on_each_member's_sign": {"agree": 3, "disagree": 0}, "on_each_pair's_order": {"agree": 3, "disagree": 0}, "mean_difference": -5.23, "mean_absolute_difference_as_percent_of_the_mean_size": 9.0, "mean_absolute_difference_in_changes_between_members_as_percent_of_their_mean_size": 8.4}}}, {"quantity": "the barrier to uniform reversal across the cation planes, in meV per formula unit", "methods_and_checks": ["DFT, from structures that the learned potential PET-MAD proposed. Each semilocal functional has its own relaxations, and any other method is a single point on those of r²SCAN+rVV10. A film is a bulk cell, strained from its own composition's stress-free polar phase. A barrier is its top over the starting state, so it leaves out the larger climb from any lower structure on the way. Barriers have no measured values. The nearest checks against measurements follow, for r²SCAN+rVV10. The steepest slope of a uniform reversal's energy against its polarisation, on the route where it's least, against the coercive fields along c of (111) HfO2 films with Ce, Y or Zr: 7.7 times as large on 5 values (mark 50%). This missed our marks. Films switch by nuclei and moving walls."], "members": [{"member": "Hf0.5Zr0.5O2", "r²SCAN+rVV10": 143.4, "r²SCAN": 153.8, "PBEsol": 143.6, "LDA": 140.9, "HSE06": 168.4}, {"member": "HfO2", "r²SCAN+rVV10": 156.9, "r²SCAN": 168.2, "PBEsol": 155.7, "LDA": 152.7, "HSE06": 179.0}, {"member": "ZrO2", "r²SCAN+rVV10": 127.9, "r²SCAN": 137.6, "PBEsol": 132.9, "LDA": 134.1, "HSE06": 156.3}], "agreement": {"margin": 2.0, "all methods": {"on_each_member's_sign": {"agree": 3, "disagree": 0}, "on_each_pair's_order": {"agree": 3, "disagree": 0}}, "r²SCAN against r²SCAN+rVV10": {"on_each_member's_sign": {"agree": 3, "disagree": 0}, "on_each_pair's_order": {"agree": 3, "disagree": 0}, "mean_difference": 10.5, "mean_absolute_difference_as_percent_of_the_mean_size": 7.3, "mean_absolute_difference_in_changes_between_members_as_percent_of_their_mean_size": 5.5}, "PBEsol against r²SCAN+rVV10": {"on_each_member's_sign": {"agree": 3, "disagree": 0}, "on_each_pair's_order": {"agree": 3, "disagree": 0}, "mean_difference": 1.33, "mean_absolute_difference_as_percent_of_the_mean_size": 1.5, "mean_absolute_difference_in_changes_between_members_as_percent_of_their_mean_size": 21.4}, "LDA against r²SCAN+rVV10": {"on_each_member's_sign": {"agree": 3, "disagree": 0}, "on_each_pair's_order": {"agree": 3, "disagree": 0}, "mean_difference": -0.167, "mean_absolute_difference_as_percent_of_the_mean_size": 3.0, "mean_absolute_difference_in_changes_between_members_as_percent_of_their_mean_size": 35.9}, "HSE06 against r²SCAN+rVV10": {"on_each_member's_sign": {"agree": 3, "disagree": 0}, "on_each_pair's_order": {"agree": 3, "disagree": 0}, "mean_difference": 25.2, "mean_absolute_difference_as_percent_of_the_mean_size": 17.6, "mean_absolute_difference_in_changes_between_members_as_percent_of_their_mean_size": 21.7}}}, {"quantity": "the barrier on the lowest free path found, in meV per formula unit", "methods_and_checks": ["DFT, from structures that the learned potential PET-MAD proposed. Each semilocal functional has its own relaxations, and any other method is a single point on those of r²SCAN+rVV10. A film is a bulk cell, strained from its own composition's stress-free polar phase. A barrier is its top over the starting state, so it leaves out the larger climb from any lower structure on the way. On a free path the rows of atoms needn't reverse in step, so its barrier depends on the cell's size. The main method is r²SCAN+rVV10. The other methods have only the saddle that is highest in the main one. Barriers have no measured values. The nearest checks against measurements follow, for r²SCAN+rVV10. The steepest slope of a uniform reversal's energy against its polarisation, on the route where it's least, against the coercive fields along c of (111) HfO2 films with Ce, Y or Zr: 7.7 times as large on 5 values (mark 50%). This missed our marks. Films switch by nuclei and moving walls."], "members": [{"member": "Hf0.5Zr0.5O2", "r²SCAN+rVV10": 32.8, "r²SCAN": 31.9, "PBEsol": 29.3, "LDA": 33.2, "HSE06": 33.7}, {"member": "HfO2", "note": "Its own record lists a doubt. In PET-MAD the free path passes through a structure 36 meV per formula unit below both polar states. The barrier that is given counts from the start, and the climb out of that structure is larger.", "r²SCAN+rVV10": 33.2, "r²SCAN": 33.8, "PBEsol": 31.5, "LDA": 33.2, "HSE06": 35.3}, {"member": "ZrO2", "r²SCAN+rVV10": 28.8, "r²SCAN": 28.4, "PBEsol": 25.9, "LDA": 29.9, "HSE06": 31.0}], "agreement": {"margin": 2.0, "all methods": {"on_each_member's_sign": {"agree": 3, "disagree": 0}, "on_each_pair's_order": {"agree": 2, "disagree": 0, "too_close_to_tell": 1}}, "r²SCAN against r²SCAN+rVV10": {"on_each_member's_sign": {"agree": 3, "disagree": 0}, "on_each_pair's_order": {"agree": 2, "disagree": 0, "too_close_to_tell": 1}, "mean_difference": -0.233, "mean_absolute_difference_as_percent_of_the_mean_size": 2.0, "mean_absolute_difference_in_changes_between_members_as_percent_of_their_mean_size": 34.1}, "PBEsol against r²SCAN+rVV10": {"on_each_member's_sign": {"agree": 3, "disagree": 0}, "on_each_pair's_order": {"agree": 2, "disagree": 0, "too_close_to_tell": 1}, "mean_difference": -2.7, "mean_absolute_difference_as_percent_of_the_mean_size": 8.5, "mean_absolute_difference_in_changes_between_members_as_percent_of_their_mean_size": 40.9}, "LDA against r²SCAN+rVV10": {"on_each_member's_sign": {"agree": 3, "disagree": 0}, "on_each_pair's_order": {"agree": 2, "disagree": 0, "too_close_to_tell": 1}, "mean_difference": 0.5, "mean_absolute_difference_as_percent_of_the_mean_size": 1.6, "mean_absolute_difference_in_changes_between_members_as_percent_of_their_mean_size": 25.0}, "HSE06 against r²SCAN+rVV10": {"on_each_member's_sign": {"agree": 3, "disagree": 0}, "on_each_pair's_order": {"agree": 2, "disagree": 0, "too_close_to_tell": 1}, "mean_difference": 1.73, "mean_absolute_difference_as_percent_of_the_mean_size": 5.5, "mean_absolute_difference_in_changes_between_members_as_percent_of_their_mean_size": 29.5}}}, {"quantity": "the polarisation that reverses by the tetragonal structure, in μC/cm²", "methods_and_checks": ["DFT, from structures that the learned potential PET-MAD proposed. Each semilocal functional has its own relaxations, and any other method is a single point on those of r²SCAN+rVV10. A film is a bulk cell, strained from its own composition's stress-free polar phase. The nearest checks against measurements follow, for r²SCAN+rVV10. The polarisation by the tetragonal route, against spontaneous ones inferred from Y-doped HfO2 films: 12% off on 3 values (mark 20%). This met our marks. That polarisation, against √3 times the remanent one of (111) HfO2 films with Ce, Y or Zr: 2.1 times as large on 5 values (mark 20%); the changes are 46% off; 2 of 2 go the right way. This missed our marks. A remanent value counts only the part of a film that is polar and switches."], "members": [{"member": "Hf0.5Zr0.5O2", "r²SCAN+rVV10": 51.4, "r²SCAN": 49.9, "PBEsol": 51.9, "LDA": 52.8}, {"member": "HfO2", "r²SCAN+rVV10": 52.2, "r²SCAN": 50.6, "PBEsol": 52.4, "LDA": 54.3}, {"member": "ZrO2", "r²SCAN+rVV10": 51.1, "r²SCAN": 49.6, "PBEsol": 51.7, "LDA": 50.8}], "agreement": {"margin": 0.3, "all methods": {"on_each_member's_sign": {"agree": 3, "disagree": 0}, "on_each_pair's_order": {"agree": 2, "disagree": 0, "too_close_to_tell": 1}}, "r²SCAN against r²SCAN+rVV10": {"on_each_member's_sign": {"agree": 3, "disagree": 0}, "on_each_pair's_order": {"agree": 2, "disagree": 0, "too_close_to_tell": 1}, "mean_difference": -1.53, "mean_absolute_difference_as_percent_of_the_mean_size": 3.0, "mean_absolute_difference_in_changes_between_members_as_percent_of_their_mean_size": 9.1}, "PBEsol against r²SCAN+rVV10": {"on_each_member's_sign": {"agree": 3, "disagree": 0}, "on_each_pair's_order": {"agree": 2, "disagree": 0, "too_close_to_tell": 1}, "mean_difference": 0.433, "mean_absolute_difference_as_percent_of_the_mean_size": 0.8, "mean_absolute_difference_in_changes_between_members_as_percent_of_their_mean_size": 36.4}, "LDA against r²SCAN+rVV10": {"on_each_member's_sign": {"agree": 3, "disagree": 0}, "on_each_pair's_order": {"agree": 2, "disagree": 0, "too_close_to_tell": 1}, "mean_difference": 1.07, "mean_absolute_difference_as_percent_of_the_mean_size": 2.5, "mean_absolute_difference_in_changes_between_members_as_percent_of_their_mean_size": 218.2}}}, {"quantity": "the polarisation that reverses across the cation planes, in μC/cm²", "methods_and_checks": ["DFT, from structures that the learned potential PET-MAD proposed. Each semilocal functional has its own relaxations, and any other method is a single point on those of r²SCAN+rVV10. A film is a bulk cell, strained from its own composition's stress-free polar phase. The nearest checks against measurements follow, for r²SCAN+rVV10. The polarisation by the tetragonal route, against spontaneous ones inferred from Y-doped HfO2 films: 12% off on 3 values (mark 20%). This met our marks. That polarisation, against √3 times the remanent one of (111) HfO2 films with Ce, Y or Zr: 2.1 times as large on 5 values (mark 20%); the changes are 46% off; 2 of 2 go the right way. This missed our marks. A remanent value counts only the part of a film that is polar and switches."], "members": [{"member": "Hf0.5Zr0.5O2", "r²SCAN+rVV10": 64.3, "r²SCAN": 65.4, "PBEsol": 64.5, "LDA": 64.8}, {"member": "HfO2", "r²SCAN+rVV10": 65.0, "r²SCAN": 66.2, "PBEsol": 65.1, "LDA": 65.2}, {"member": "ZrO2", "r²SCAN+rVV10": 63.5, "r²SCAN": 64.6, "PBEsol": 63.8, "LDA": 64.3}], "agreement": {"margin": 0.3, "all methods": {"on_each_member's_sign": {"agree": 3, "disagree": 0}, "on_each_pair's_order": {"agree": 3, "disagree": 0}}, "r²SCAN against r²SCAN+rVV10": {"on_each_member's_sign": {"agree": 3, "disagree": 0}, "on_each_pair's_order": {"agree": 3, "disagree": 0}, "mean_difference": 1.13, "mean_absolute_difference_as_percent_of_the_mean_size": 1.8, "mean_absolute_difference_in_changes_between_members_as_percent_of_their_mean_size": 6.7}, "PBEsol against r²SCAN+rVV10": {"on_each_member's_sign": {"agree": 3, "disagree": 0}, "on_each_pair's_order": {"agree": 3, "disagree": 0}, "mean_difference": 0.2, "mean_absolute_difference_as_percent_of_the_mean_size": 0.3, "mean_absolute_difference_in_changes_between_members_as_percent_of_their_mean_size": 13.3}, "LDA against r²SCAN+rVV10": {"on_each_member's_sign": {"agree": 3, "disagree": 0}, "on_each_pair's_order": {"agree": 3, "disagree": 0}, "mean_difference": 0.5, "mean_absolute_difference_as_percent_of_the_mean_size": 0.8, "mean_absolute_difference_in_changes_between_members_as_percent_of_their_mean_size": 40.0}}}]}